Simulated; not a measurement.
{"formula": "RbSbP2S6", "space_group": "P2_1", "property": "electric field gradients and quadrupole couplings", "method": {"name": "r²SCAN+rVV10", "program": "dft", "known_error": "In our tests on 74 crystals, 83 quadrupole couplings of various elements lay typically 10% from the measured ones, and within 25% four times in five, though small ones can be far off."}, "notes": ["The gradients are for atoms at rest. Vzz is the tensor's principal value of largest size. A coupling is the size of eQVzz/h, for the isotope's tabulated quadrupole moment Q (Stone, IAEA, INDC(NDS)-0833, 2021). A site's number counts its element's sites in the structure's order.", "Spin–orbit coupling is left out, which can move the gradients at and beside Sb. In our tests it moved some heavy elements' by next to nothing, and Bi's in Bi₂Se₃ by over half.", "The remaining notes are on the crystal's structure and ground state.", "The gap in r²SCAN+rVV10 is typically 20 to 30% too narrow, by our tests."], "caution": "Some of these results are doubtful; see the notes after them.", "values": {"sites": {"Rb": {"Vzz_1e21_V_per_m2": -1.58, "asymmetry": 0.66, "isotope": "87Rb", "quadrupole_coupling_size_MHz": 5.1, "highest_NQR_line_MHz": 2.73}, "Sb": {"Vzz_1e21_V_per_m2": -14.6, "asymmetry": 0.16, "Vzz_axis": "at 41° to its shortest bond (to S)", "isotope": "121Sb", "quadrupole_coupling_size_MHz": 192, "highest_NQR_line_MHz": 57.2}, "P1": {"Vzz_1e21_V_per_m2": -2.53, "asymmetry": 0.85}, "P2": {"Vzz_1e21_V_per_m2": -2.43, "asymmetry": 0.71}, "S1": {"Vzz_1e21_V_per_m2": 18.5, "asymmetry": 0.39, "isotope": "33S", "quadrupole_coupling_size_MHz": 31.1, "highest_NQR_line_MHz": 15.9}, "S2": {"Vzz_1e21_V_per_m2": 15.8, "asymmetry": 0.72, "isotope": "33S", "quadrupole_coupling_size_MHz": 26.5, "highest_NQR_line_MHz": 14.3}, "S3": {"Vzz_1e21_V_per_m2": -18.0, "asymmetry": 0.72, "isotope": "33S", "quadrupole_coupling_size_MHz": 30.2, "highest_NQR_line_MHz": 16.4}, "S4": {"Vzz_1e21_V_per_m2": 18.5, "asymmetry": 0.08, "isotope": "33S", "quadrupole_coupling_size_MHz": 31.0, "highest_NQR_line_MHz": 15.5}, "S5": {"Vzz_1e21_V_per_m2": 16.4, "asymmetry": 0.66, "isotope": "33S", "quadrupole_coupling_size_MHz": 27.5, "highest_NQR_line_MHz": 14.7}, "S6": {"Vzz_1e21_V_per_m2": -15.9, "asymmetry": 0.73, "isotope": "33S", "quadrupole_coupling_size_MHz": 26.7, "highest_NQR_line_MHz": 14.5}}}, "structure": {"cell": {"a": 6.716, "b": 7.662, "c": 9.858, "beta": 92.02}, "sites": [["Rb", "2a", 0.205, 0, 0.004], ["Sb", "2a", 0.3102, 0.2796, 0.485], ["P", "2a", 0.1946, 0.7012, 0.3305], ["P", "2a", 0.288, 0.4775, 0.201], ["S", "2a", 0.0666, 0.2886, 0.7445], ["S", "2a", 0.0811, 0.2947, 0.2421], ["S", "2a", 0.1746, 0.587, 0.5207], ["S", "2a", 0.3094, 0.5536, 0.0118], ["S", "2a", 0.4127, 0.8881, 0.3274], ["S", "2a", 0.4545, 0.9001, 0.6947]], "relaxed_in": "r²SCAN+rVV10", "starting_structure": "a guess, made by putting other elements into another crystal's structure, and relaxing or resizing it with learned potentials"}, "ground_state": {"method": "r²SCAN+rVV10", "program": "dft", "energy_above_hull_meV_per_atom": 0, "magnetic_order": "none"}, "notes_on_the_results": {"notes": ["By Löwdin's projections, Sb's p orbital along the axis of Vzz holds 0.84 electrons, and the two across it 0.71 each on average. These counts move charge from anions to cations, so they compare only between sites with like neighbours, and to about 0.03 electron. In our tests an imbalance of under 0.2 electron followed the gradient poorly.", "Where the asymmetry is near 1, Vzz's sign and axis say little."]}, "run_times": {"this_property": ["r²SCAN+rVV10 single point with electric field gradients (20 atoms, 80 k-points): 24 s on 16 vCPUs (Intel Xeon).", "r²SCAN+rVV10 single point (20 atoms, 80 k-points): 23 s on 16 vCPUs (Intel Xeon).", "Together these used 13 vCPU-minutes."]}}